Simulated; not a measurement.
{"formula": "LuCoC2", "space_group": "Amm2", "property": "sound speeds, the Debye temperature, and rough estimates of the thermal conductivity", "method": {"name": "Christoffel's equation for sound, starting from the crystal as relaxed in PBE+D3", "program": "dft", "run_in": "PBE+D3", "by_quantity": ["Debye temperature, longitudinal speed of sound, transverse speed of sound: PBE+D3, from the elastic constants"], "in_general": "The elastic constants, from strained cells in the ground state's own method, give the speeds and the Debye temperature. Cahill's model gives the conductivity of a glass, and Slack's formula a rough one for the crystal, with no scattering calculated and the anharmonicity guessed from Poisson's ratio. In our test on 51 measured crystals, with r²SCAN's elastic constants, Slack's was typically off by a factor of 2.6, either way. The ground state's own program gives the stresses. Our own scripts fit the elastic constants to them, and apply the published formulas."}, "values": {"longitudinal_sound_speed_of_a_polycrystal_in_km/s": 5.86, "shear_sound_speed_of_a_polycrystal_in_km/s": 3.35, "Debye_mean_of_the_sound_speeds_in_km/s": 3.69, "highest_sound_speed_in_any_direction_in_km/s": 6.91, "lowest_sound_speed_in_any_direction_in_km/s": 3.07, "acoustic_impedance_of_a_polycrystal_in_MRayl": 56.1, "Debye_temperature_from_the_elastic_constants_in_K": 491, "least_lattice_thermal_conductivity_at_300_K_by_Cahill's_model_in_W/(m_K)": 1.19, "lattice_thermal_conductivity_at_300_K_by_Slack's_formula_in_W/(m_K)": null}, "structure": {"cell": {"a": 3.398, "b": 4.454, "c": 5.905}, "sites": [["Lu", "2a", 0, 0, 0], ["Co", "2b", 0.5, 0, 0.383], ["C", "4e", 0.5, 0.1547, 0.6937]], "relaxed_in": "PBE+D3", "starting_structure": "a calculated one from the Materials Project"}, "notes_on_the_results": {"notes": ["Sound, from the elastic constants by the DFT code's PBE+D3: in a polycrystal 5.86 km/s lengthwise and 3.35 in shear, from a bulk modulus of 185 GPa, a shear modulus of 108 GPa and a density of 9.59 g/cm³. Its acoustic impedance is 56.1 MRayl.", "The three waves' speeds in km/s are 4.88, 3.13 and 3.11 along a; 6.83, 3.91 and 3.11 along b; 6.17, 3.91 and 3.13 along c. Over all directions they range from 3.07 to 6.91.", "Debye temperature: 491 K, from a mean speed of 3.69 km/s, which is over the single crystal's directions and weights the slowest waves most.", "Cahill's model gives 1.19 W/(m K) at 300 K for the conductivity that its lattice would have as a glass, which is roughly the least that it could have.", "In PBE+D3 it is a metal, whose electrons carry and scatter heat, so Slack's estimate is left out."]}, "run_times": {"this_calculation": ["PBE+D3 relaxation in a fixed cell for the elastic constants, 6 runs (4 atoms, 8,800 k-points): from 89 s to 2.5 min (both of those: 5 steps) on 16 vCPUs, summing to 12 min."]}}